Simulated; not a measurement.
{"formula": "Li2GeO3", "space_group": "Cmc2_1", "property": "infrared spectrum", "method": {"name": "r²SCAN, from the harmonic vibrations at Γ and the Born charges", "program": "dft", "known_error": "In our tests of r²SCAN on 200 measured infrared and Raman lines of 41 crystals, half of the frequencies were within 1.6% and nine in ten within 7%, soft ones worst, but no intensity was compared with a measurement."}, "notes": ["By symmetry, the optical modes are 8A2, seen in Raman spectra alone; and 9A1 + 7B1 + 9B2, seen in both Raman and infrared spectra.", "Only a few kinds of bond are examined in naming a mode's motion, so it may also stretch others.", "The lines are at their harmonic, transverse frequencies. Stability away from Γ wasn't calculated. Intensities are areas, averaged over directions and for a mole of the formula as it's written. A relative one has the largest as 100, and is null where symmetry forbids the line. Brackets give the direction of the field that is absorbed. Only the main shares of the kinetic energy are given.", "The remaining notes are on the crystal's structure and ground state.", "The gap in r²SCAN is typically 20 to 30% too narrow, by our tests."], "caution": "The crystal's structure or ground state is in some doubt; see the notes after the results.", "values": {"infrared_active_lines": 25, "strongest_line_cm-1": 809, "its_intensity_km_per_mol": 442, "total_intensity_km_per_mol": 3004, "highest_polar_longitudinal_frequency_cm-1": 903, "lines": [{"frequency_cm-1": 155, "symmetry": "A2", "relative_intensity": null, "raman_active": true, "kinetic_energy": "Ge 62%, O 32%"}, {"frequency_cm-1": 173, "symmetry": "A1 (∥ c)", "relative_intensity": 0, "raman_active": true, "kinetic_energy": "Ge 52%, O 38%"}, {"frequency_cm-1": 242, "symmetry": "A2", "relative_intensity": null, "raman_active": true, "kinetic_energy": "O 89%"}, {"frequency_cm-1": 252, "symmetry": "B1 (∥ a)", "relative_intensity": 5, "raman_active": true, "kinetic_energy": "O 87%"}, {"frequency_cm-1": 255, "symmetry": "B2 (∥ b)", "relative_intensity": 0, "raman_active": true, "kinetic_energy": "Ge 72%, O 23%"}, {"frequency_cm-1": 266, "symmetry": "A1 (∥ c)", "relative_intensity": 4, "raman_active": true, "kinetic_energy": "O 38%, Ge 32%, Li 29%"}, {"frequency_cm-1": 287, "symmetry": "B2 (∥ b)", "relative_intensity": 4, "raman_active": true, "kinetic_energy": "O 54%, Ge 24%, Li 21%"}, {"frequency_cm-1": 295, "symmetry": "A2", "relative_intensity": null, "raman_active": true, "kinetic_energy": "O 63%, Li 25%"}, {"frequency_cm-1": 304, "symmetry": "B1 (∥ a)", "relative_intensity": 0, "raman_active": true, "kinetic_energy": "O 76%, Li 23%"}, {"frequency_cm-1": 324, "symmetry": "A2", "relative_intensity": null, "raman_active": true, "kinetic_energy": "O 55%, Li 45%"}, {"frequency_cm-1": 346, "symmetry": "A1 (∥ c)", "relative_intensity": 62, "raman_active": true, "kinetic_energy": "Li 71%, O 17%"}, {"frequency_cm-1": 368, "symmetry": "B2 (∥ b)", "relative_intensity": 39, "raman_active": true, "kinetic_energy": "Li 85%"}, {"frequency_cm-1": 368, "symmetry": "B1 (∥ a)", "relative_intensity": 39, "raman_active": true, "kinetic_energy": "Li 66%, O 33%"}, {"frequency_cm-1": 372, "symmetry": "A2", "relative_intensity": null, "raman_active": true, "kinetic_energy": "O 53%, Li 45%"}, {"frequency_cm-1": 392, "symmetry": "B2 (∥ b)", "relative_intensity": 4, "raman_active": true, "kinetic_energy": "O 72%, Li 21%"}, {"frequency_cm-1": 396, "symmetry": "A1 (∥ c)", "relative_intensity": 15, "raman_active": true, "kinetic_energy": "O 63%, Ge 19%, Li 17%"}, {"frequency_cm-1": 406, "symmetry": "B1 (∥ a)", "relative_intensity": 16, "raman_active": true, "kinetic_energy": "O 70%, Ge 18%"}, {"frequency_cm-1": 437, "symmetry": "A1 (∥ c)", "relative_intensity": 58, "raman_active": true, "kinetic_energy": "Li 75%, O 24%"}, {"frequency_cm-1": 453, "symmetry": "A2", "relative_intensity": null, "raman_active": true, "kinetic_energy": "Li 77%, O 22%"}, {"frequency_cm-1": 461, "symmetry": "B1 (∥ a)", "relative_intensity": 19, "raman_active": true, "kinetic_energy": "Li 84%"}, {"frequency_cm-1": 494, "symmetry": "A1 (∥ c)", "relative_intensity": 40, "raman_active": true, "kinetic_energy": "O 72%, Li 16%"}, {"frequency_cm-1": 497, "symmetry": "B2 (∥ b)", "relative_intensity": 58, "raman_active": true, "kinetic_energy": "Li 77%, O 17%"}, {"frequency_cm-1": 503, "symmetry": "A2", "relative_intensity": null, "raman_active": true, "kinetic_energy": "Li 91%"}, {"frequency_cm-1": 503, "symmetry": "A1 (∥ c)", "relative_intensity": 2, "raman_active": true, "kinetic_energy": "Li 72%, O 26%"}, {"frequency_cm-1": 504, "symmetry": "B2 (∥ b)", "relative_intensity": 24, "raman_active": true, "kinetic_energy": "Li 75%, O 20%"}, {"frequency_cm-1": 504, "symmetry": "B1 (∥ a)", "relative_intensity": 34, "raman_active": true, "kinetic_energy": "Li 91%"}, {"frequency_cm-1": 562, "symmetry": "B2 (∥ b)", "relative_intensity": 23, "raman_active": true, "kinetic_energy": "O 80%, Ge 17%", "motion": "stretches Ge–O"}, {"frequency_cm-1": 680, "symmetry": "A1 (∥ c)", "relative_intensity": 58, "raman_active": true, "kinetic_energy": "O 94%", "motion": "stretches Ge–O"}, {"frequency_cm-1": 721, "symmetry": "B2 (∥ b)", "relative_intensity": 59, "raman_active": true, "kinetic_energy": "O 88%", "motion": "stretches Ge–O"}, {"frequency_cm-1": 795, "symmetry": "B2 (∥ b)", "relative_intensity": 7, "raman_active": true, "kinetic_energy": "O 97%", "motion": "stretches Ge–O"}, {"frequency_cm-1": 809, "symmetry": "B1 (∥ a)", "relative_intensity": 100, "raman_active": true, "kinetic_energy": "O 79%, Ge 21%", "motion": "stretches Ge–O"}, {"frequency_cm-1": 809, "symmetry": "A2", "relative_intensity": null, "raman_active": true, "kinetic_energy": "O 79%, Ge 21%", "motion": "stretches Ge–O"}, {"frequency_cm-1": 810, "symmetry": "A1 (∥ c)", "relative_intensity": 8, "raman_active": true, "kinetic_energy": "O 91%", "motion": "stretches Ge–O"}]}, "structure": {"cell": {"a": 9.583, "b": 5.449, "c": 4.852}, "sites": [["Li", "8b", 0.1755, 0.158, 0], ["Ge", "4a", 0, 0.3209, 0.4912], ["O", "4a", 0, 0.3655, 0.8621], ["O", "8b", 0.1532, 0.1813, 0.3974]], "relaxed_in": "r²SCAN", "starting_structure": "a measured one from the Crystallography Open Database"}, "ground_state": {"method": "r²SCAN", "program": "dft", "energy_above_hull_meV_per_atom": 5, "magnetic_order": "none"}, "notes_on_the_results": {"notes": ["The Born charges, as means over directions and each element's atoms, are 1.04 for Li, 3.05 for Ge and −1.71 for O. A line's dipole needn't follow from the mean Born charges, since their principal values run from −2.75 to −1.18 for O.", "The remaining notes are on the crystal's structure and ground state.", "The crystal lies 5 meV per atom above another structure of this formula, one built by analogy with a form of Li₂SnO₃, in space group C2/c."]}, "run_times": {"this_property": ["r²SCAN DFPT Γ-point phonons, permittivity and Born charges with their ground state (12 atoms, 96 k-points, further k-points of its own for the field's response): 35 s on 4 vCPUs (AMD EPYC 9R45)."]}}